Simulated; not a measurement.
{"formula": "Ce2Ir4GeSi3", "space_group": "P-4m2", "property": "electric field gradients and quadrupole couplings", "method": {"name": "r²SCAN", "program": "dft", "known_error": "These runs use the DFT code's usual PAW data, as the ground state did."}, "notes": ["The gradients are for atoms at rest. Vzz is the tensor's principal value of largest size. A coupling is the size of eQVzz/h, for the isotope's tabulated quadrupole moment Q (Stone, IAEA, INDC(NDS)-0833, 2021). A site's number counts its element's sites in the structure's order.", "Spin–orbit coupling is left out, which can move the gradients at and beside Ce and Ir. In our tests it moved some heavy elements' by next to nothing, and Bi's in Bi₂Se₃ by over half.", "The gradients are those of the magnetic state, whose order, uneven filling of the orbitals or slight distortion can give a site a gradient or an asymmetry that the structure's symmetry forbids. Where it makes a site's atoms differ, the largest is given. An NQR line leaves out the hyperfine field of that order, which would split it.", "The remaining notes are on the crystal's structure and ground state.", "r²SCAN leaves the 4f electron of trivalent Ce at the Fermi level, which can make an insulator a metal. A partly filled 4f shell has several states in r²SCAN, and a calculation can end in one that is up to 0.1 eV per atom above the lowest.", "r²SCAN can give a metal moments that are too large, or that the real one lacks, and can choose the wrong order."], "caution": "Some of these results are doubtful; see the notes after them.", "values": {"sites": {"Ce": {"Vzz_1e21_V_per_m2": null}, "Ir1": {"Vzz_1e21_V_per_m2": 3.71, "asymmetry": 0.0, "Vzz_axis": "along c", "isotope": "191Ir", "quadrupole_coupling_size_MHz": 73.2, "highest_NQR_line_MHz": 36.6}, "Ir2": {"Vzz_1e21_V_per_m2": 4.49, "asymmetry": 0.0, "Vzz_axis": "along c", "isotope": "191Ir", "quadrupole_coupling_size_MHz": 88.6, "highest_NQR_line_MHz": 44.3}, "Ir3": {"Vzz_1e21_V_per_m2": -4.49, "asymmetry": 0.6, "Vzz_axis": "along c (towards a neighbouring Si)", "isotope": "191Ir", "quadrupole_coupling_size_MHz": 88.5, "highest_NQR_line_MHz": 46.8}, "Ge": {"Vzz_1e21_V_per_m2": -6.23, "asymmetry": 0.0, "isotope": "73Ge", "quadrupole_coupling_size_MHz": 29.5, "highest_NQR_line_MHz": 4.92}, "Si1": {"Vzz_1e21_V_per_m2": -2.36, "asymmetry": 0.0}, "Si2": {"Vzz_1e21_V_per_m2": -2.08, "asymmetry": 0.02}}}, "structure": {"cell": {"a": 4.182, "c": 9.9}, "sites": [["Ce", "2g", 0, 0.5, 0.2551], ["Ir", "1a", 0, 0, 0], ["Ir", "1b", 0.5, 0.5, 0], ["Ir", "2g", 0, 0.5, 0.6317], ["Ge", "1c", 0.5, 0.5, 0.5], ["Si", "1d", 0, 0, 0.5], ["Si", "2g", 0, 0.5, 0.8722]], "relaxed_in": "r²SCAN", "starting_structure": "a calculated one from the Alexandria database"}, "ground_state": {"method": "r²SCAN", "program": "dft", "energy_above_hull_meV_per_atom": 0, "magnetic_order": "antiferromagnetic", "kind_of_order_is_decided_in_this_method": false}, "notes_on_the_results": {"notes": ["In 10²¹ V/m², Vzz comes out as +8.15 (asymmetry 0.11) at Ce. That isn't given as a value, since the f shell may be partly filled, and this calculation can't be relied on for which of its orbitals are filled.", "At Ir1, a coarser mesh of k-points changes the gradient by 6%.", "At Ir3, a coarser mesh of k-points changes the gradient by 10%.", "By Löwdin's projections in the DFT code, Ir1's d orbitals hold 8.06 electrons, and dxy + dx²−y² − (dxz + dyz)/2 − dz² is −0.20, with z along the axis of Vzz; Ir2's d orbitals hold 8.06 electrons, and dxy + dx²−y² − (dxz + dyz)/2 − dz² is −0.20, with z along the axis of Vzz; Ir3's d orbitals hold 8.08 electrons, and dxy + dx²−y² − (dxz + dyz)/2 − dz² is −0.05, with z along the axis of Vzz. These counts move charge from anions to cations, so they compare only between sites with like neighbours, and to about 0.03 electron. A positive imbalance makes Vzz more positive, but uneven p orbitals, which aren't counted, often outweigh it.", "The gradient at Ir1, Ir2 and Ir3 is less sure than the known error says.", "At Ge, Si1 and Si2, a coarser mesh of k-points may change the gradient by up to a quarter, or by 0.04 × 10²¹ V/m² where it is small.", "The remaining notes are on the crystal's structure and ground state.", "The magnetic order is undecided, since the lowest states are too close to rank with confidence."]}, "run_times": {"this_property": ["r²SCAN single point with electric field gradients (20 atoms, 576 k-points, spin-polarised): 2.9 min on 16 vCPUs (Intel Xeon).", "r²SCAN single point with electric field gradients on a coarser k-mesh as a check (20 atoms, 288 k-points, spin-polarised): 4.6 min on 4 vCPUs (Intel Xeon).", "r²SCAN single point (20 atoms, 288 k-points, spin-polarised): 1.9 min on 16 vCPUs (AMD EPYC).", "Together these used 95 vCPU-minutes."]}}